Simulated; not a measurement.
{"formula": "BaSrMg", "space_group": "Pnma", "property": "magnetic ground state among collinear orders", "method": {"name": "r²SCAN", "program": "dft", "known_error": "On metals with no moment on V to Ni or in an f shell in our tests, it told rightly whether a magnet has a net moment or is an antiferromagnet in 4 of 7, gave moments to 7 of 18 that have no magnetic order, and made weak magnets' moments several times too large. Its competing phases and elements may have used any of our builds. Put on one zero, their energies agreed within 0.13 meV per atom in nine of ten, but about one magnetic run in fifty ended in another state."}, "caution": "Some of these results are doubtful; see the notes after them.", "structure": {"cell": {"a": 8.661, "b": 4.266, "c": 15.188}, "sites": [["Ba", "4c", 0.1287, 0.25, 0.1068], ["Sr", "4c", 0.1191, 0.25, 0.3854], ["Mg", "4c", 0.1271, 0.25, 0.7541]], "relaxed_in": "r²SCAN", "starting_structure": "a calculated one from the Alexandria database"}, "values": {"magnetic_order": "ferromagnetic", "kind_of_order_is_decided_in_this_method": false, "net_moment_μB_per_formula_unit": 0.21, "magnetisation_T": 0.018, "spin_polarisation_at_fermi_level_percent": -14, "list_of_orders": [{"order": "parallel spins", "energy_meV_per_magnetic_atom": 0}, {"order": "no moments", "energy_meV_per_magnetic_atom": 6.9}]}, "ground_state": {"method": "r²SCAN", "program": "dft", "energy_above_hull_meV_per_atom": 33}, "notes_on_the_results": {"notes": ["By their coarse meshes of k-points, the list's energies can be several meV off.", "The polarisation is averaged over about 0.1 eV, and is negative since it favours the minority spin.", "The magnetic order is undecided, since a rougher run with opposed spins, which are slight within the atomic spheres, ended near or below parallel spins and wasn't followed up. The values are for the lowest of the other states. The moment lies between the atoms. DFT often gives a metal weak moments that the real one lacks, so this one's may not be real.", "No state is clearly lower than this one, of those found from seven collinear starts. The list's distances and energies, per Ba or Mg atom, are from rougher runs with fewer k-points, on the structure relaxed from parallel spins. With the two compared states relaxed and with the full k-points, the best other state lies 8.6 meV per Ba or Mg atom higher. Most of the moment lies outside the spheres of the atoms that count as magnetic, so these energies aren't couplings between those atoms' spins. One rougher run, whose opposed spins are slight within the atomic spheres, ended 2.1 meV per Ba or Mg atom above parallel spins, and isn't counted among the other states. So parallel spins may lead by less or not at all."]}}